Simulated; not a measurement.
{"formula": "La2Rh4ZnP3", "space_group": "P-4m2", "property": "Bader charges", "method": {"name": "r²SCAN, with Bader's analysis of the density", "program": "our DFT code", "known_error": "In our tests on over 100 crystals, our DFT code's and VASP's mean charges of an element differed by 0.01 e in the median, and by about 0.3 e at most, in perchlorates, where our DFT code's match a calculation with all the electrons."}, "notes": ["Sites are numbered by element in the order of the structure's list, and are given only where an element's atoms differ by 0.05 e or more.", "A Bader charge is not an oxidation state: in a salt it's usually smaller, and in an alloy it also counts how the atoms share the space.", "Our own script averages the atoms' charges, and gives any maximum of the density on a bond between two like atoms of a non-metal or metalloid to those atoms.", "Electrons between the atoms, as in an electride, count as an atom's unless the density has a maximum there."], "values": {"mean_charges_e": {"La": 1.59, "Rh": -0.48, "Zn": 0.32, "P": -0.52}, "charges_of_unlike_sites_e": {"Rh1": -0.28, "Rh2": -0.29, "Rh3": -0.68, "P1": -0.59, "P2": -0.48}, "mean_basin_volumes_Å3": {"La": 19.6, "Rh": 17.6, "Zn": 12.3, "P": 16.3}}, "structure": {"cell": {"a": 4.147, "c": 9.941}, "sites": [["La", "2g", 0, 0.5, 0.2536], ["Rh", "1a", 0, 0, 0], ["Rh", "1b", 0.5, 0.5, 0], ["Rh", "2g", 0, 0.5, 0.6306], ["Zn", "1c", 0.5, 0.5, 0.5], ["P", "1d", 0, 0, 0.5], ["P", "2g", 0, 0.5, 0.8669]], "relaxed_in": "r²SCAN", "starting_structure": "a calculated one from the Alexandria database"}, "ground_state": {"method": "r²SCAN", "program": "our DFT code", "energy_above_hull_meV_per_atom": 47, "magnetic_order": "none"}, "run_times": {"this_property": ["Our DFT code, r²SCAN single point with Bader charges (10 atoms, 576 k-points): 59 s on 4 vCPUs (AMD EPYC)."]}}